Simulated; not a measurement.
{"formula": "Ca2Ni12Si7", "space_group": "P-6", "property": "relaxed structure and formation energy", "method": {"name": "r²SCAN", "program": "dft", "known_error": "On alloys and other crystals with few anions or none in our tests, it missed measured formation enthalpies by 0.05 eV per atom and volumes by 1.5% on average. Its competing phases and elements may have used any of our builds. Put on one zero, their energies agreed within 0.13 meV per atom in nine of ten, but about one magnetic run in fifty ended in another state."}, "notes": ["A learned potential took the relaxation's first steps, and DFT finished it. No distortion of lower symmetry was looked for, except any that an order of spins or orbitals brings, so the crystal may be unstable against one.", "The hull is built from a list of measured and predicted phases of these elements, in the same method. Most of those were relaxed by a learned potential and then loosely by DFT, which in a few left the potential's cell as it was.", "In our tests the cohesive energies of 22 transition metals missed by 0.4 eV per atom on average, and a compound carries its elements' errors in proportion.", "The states at the Fermi level are averaged over about 0.1 eV.", "A label such as Ca1 counts that element's sites, in the structure's order.", "The formation energy is relative to fcc Ca, ferromagnetic fcc Ni and diamond Si.", "Our list of phases has no other structure of this formula, so none was compared."], "structure": {"cell": {"a": 9.139, "c": 3.664}, "sites": [["Ca", "1a", 0, 0, 0], ["Ca", "1d", "1/3", "2/3", 0.5], ["Ni", "3j", 0.1125, 0.3865, 0], ["Ni", "3j", 0.3888, 0.2012, 0], ["Ni", "3k", 0.0384, 0.7557, 0.5], ["Ni", "3k", 0.5544, 0.1287, 0.5], ["Si", "1e", "2/3", "1/3", 0], ["Si", "3j", 0.0573, 0.6077, 0], ["Si", "3k", 0.2658, 0.0324, 0.5]], "relaxed_in": "r²SCAN", "before_relaxation": {"source": "a calculated one from the Alexandria database", "space_group": "P-6", "cell": {"a": 9.271, "c": 3.655}, "sites": [["Ca", "1a", 0, 0, 0], ["Ca", "1d", "1/3", "2/3", 0.5], ["Ni", "3j", 0.1095, 0.3882, 0], ["Ni", "3j", 0.3897, 0.2045, 0], ["Ni", "3k", 0.0409, 0.759, 0.5], ["Ni", "3k", 0.5514, 0.1243, 0.5], ["Si", "1e", "2/3", "1/3", 0], ["Si", "3j", 0.0613, 0.6113, 0], ["Si", "3k", 0.2648, 0.0351, 0.5]]}}, "values": {"formation_energy_eV_per_atom": -0.567, "energy_above_hull_meV_per_atom": 24, "cohesive_energy_eV_per_atom": 4.98, "band_gap_eV": 0.0, "states_at_fermi_level_per_eV_per_atom": 0.57, "unenhanced_sommerfeld_coefficient_mJ_per_K2_per_mol_of_atoms": 1.36, "density_g_per_cm3": 6.15, "volume_Å3_per_atom": 12.62, "magnetic_order": "none", "dimensions_of_bonding": 3, "is_polar": false, "nearest_neighbours_Å": {"Ni–Si": 2.2, "Ca–Si": 2.94}, "neighbours": {"Ca1": "6 Si at 2.94 Å and 12 Ni (6 at 3.04, 3 at 3.08 and 3 at 3.15 Å)", "Ca2": "6 Si at 2.94 Å and 9 Ni (6 at 2.97 and 3 at 3.18 Å)", "Ni1": "4 Si (2 at 2.28 and 2 at 2.32 Å), 3 Ni (1 at 2.51 and 2 at 2.62 Å) and 3 Ca (2 at 2.97 and 1 at 3.15 Å) [2 more Ni at 3.02 Å]", "Ni2": "4 Si (1 at 2.20, 1 at 2.25 and 2 at 2.29 Å), 7 Ni at 2.51 to 2.73 Å and 1 Ca at 3.08 Å", "Ni3": "4 Si (2 at 2.33, 1 at 2.34 and 1 at 2.39 Å), 5 Ni (2 at 2.58, 1 at 2.61 and 2 at 2.62 Å) and 3 Ca (2 at 3.04 and 1 at 3.18 Å)", "Ni4": "5 Si (1 at 2.33, 2 at 2.45 and 2 at 2.49 Å) and 7 Ni at 2.61 to 2.81 Å", "Si1": "9 Ni (3 at 2.20 and 6 at 2.45 Å) [tricapped trigonal prism]", "Si2": "7 Ni at 2.25 to 2.49 Å and 2 Ca at 2.94 Å", "Si3": "7 Ni at 2.28 to 2.39 Å and 2 Ca at 2.94 Å"}, "shortest_distances_of_other_pairs_Å": {"Si–Si": 3.18, "Ca–Ca": 3.66}, "lowest_mixture_of_other_formulas": [{"formula": "CaNi5Si3", "space_group": "Cmcm", "share_of_atoms": 0.857, "formation_energy_eV_per_atom": -0.601, "structure_is_from": "Alexandria"}, {"formula": "Ni2Si", "space_group": "Pnma", "share_of_atoms": 0.143, "formation_energy_eV_per_atom": -0.529, "structure_is_from": "the Materials Project"}], "energy_above_that_mixture_meV_per_atom": 24}, "notes_on_the_results": {"notes": ["The relaxed crystal is itself among the listed phases, one from Alexandria.", "No lower state came from starting with parallel or opposed spins."]}, "run_times": {"relaxation_and_ground_state": ["The learned potential PET-OMat, first guess at the structure, which DFT may not use (21 atoms): 9 s on 4 vCPUs (AMD EPYC).", "r²SCAN single point, 5 runs (spin-polarised): from 14 s (21 atoms, 160 k-points, light settings) to 58 s (42 atoms, 80 k-points, light settings) on 16 vCPUs, summing to 2.5 min.", "r²SCAN single point, 9 runs (21 atoms): from 14 s (160 k-points, light settings) to 3.5 min (160 k-points, spin-polarised, light settings) on 4 vCPUs, summing to 12 min.", "r²SCAN relaxation (21 atoms, 160 k-points, 6 steps): 21 s on 16 vCPUs (AMD EPYC).", "r²SCAN single point with band energies (21 atoms, 275 k-points, bands at 132 k-points): 29 s on 16 vCPUs (AMD EPYC).", "Together these used 1.7 vCPU-hours."]}}